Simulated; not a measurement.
{"formula": "V3Fe2", "space_group": "P4/mmm", "property": "orbital make-up of the electronic states", "method": {"name": "r²SCAN, with Löwdin's projections of the states", "program": "our DFT code", "known_error": "In our tests on 61 crystals, our DFT code and VASP agreed within 0.05 eV on a centre and 1 point on a share nine times in ten, but another choice of orbitals often changes a share by 10 to 60% of itself, and typically moves a centre by 0.1 eV, or by 0.3 for an early metal's d and 0.7 for a metal's p."}, "notes": ["Our DFT code projects the states on free atoms' orbitals, made orthogonal by Löwdin's method, and our own script averages over energy, so counts and shares are approximate.", "A shell's centre is the mean energy of the middle 80% of its filled states, over all its element's atoms, and its marks are the means around their 10% and 90% points. Its count includes its share of the bonds, so a formally empty shell has one too.", "Energies are from the Fermi level, and states are counted down to −12 eV, or −17 for V 3d. A shell may have gaps between its marks, so its centre is a mean and needn't be a level. Weight in a distant band can pull a mark far out, and the centre too.", "Densities of states are of both spins, and are converged to about 5%, except beside narrow peaks and in dips. Those at the Fermi level are averaged over about 0.1 eV, so beside a steep edge they take in its tail.", "The rest of the states lies in shells that aren't named, such as most elements' outer s, or in no orbital, as between the atoms. Most metals' empty p shells aren't projected on, so their neighbours' counts and shares take in part of that weight.", "The remaining notes are on the crystal's structure and ground state.", "r²SCAN puts the magnetic metals Cr, Fe and Co too low in energy beside many of their compounds, so one that has been made can seem unstable, most of all where that element is among its competing phases.", "r²SCAN can give a metal moments that are too large, or that the real one lacks, and can choose the wrong order."], "values": {"filled_shells": {"V 3d": {"electrons_per_atom": 4.0, "centre_eV": -2.0, "lower_mark_eV": -4.0, "upper_mark_eV": -0.5}, "Fe 3d": {"electrons_per_atom": 6.7, "centre_eV": -2.98, "lower_mark_eV": -4.4, "upper_mark_eV": -1.2}}, "states_at_the_fermi_level_per_eV_per_atom": 0.79, "mean_states_per_eV_per_atom_in_ranges_from_the_fermi_level": {"−1.5 to 0 eV": 1.01, "−0.3 to 0 eV": 0.7, "0 to 0.3 eV": 0.86, "0 to 1.5 eV": 1.24}, "shares_at_the_fermi_level_percent": {"V 3d": 66, "Fe 3d": 20, "the rest": 14}, "states_at_the_fermi_level_per_eV_per_atom_of_its_element": {"V 3d": 0.87, "Fe 3d": 0.4}}, "structure": {"cell": {"a": 2.94, "c": 14.742}, "sites": [["V", "1a", 0, 0, 0], ["V", "1d", 0.5, 0.5, 0.5], ["V", "2g", 0, 0, 0.1998], ["V", "2g", 0, 0, 0.3981], ["Fe", "2h", 0.5, 0.5, 0.1009], ["Fe", "2h", 0.5, 0.5, 0.2996]], "relaxed_in": "r²SCAN", "starting_structure": "a calculated one from the Alexandria database"}, "ground_state": {"method": "r²SCAN", "program": "our DFT code", "energy_above_hull_meV_per_atom": 34, "magnetic_order": "ferrimagnetic"}, "notes_on_the_results": {"notes": ["Within 1.5 eV of the Fermi level the density of states, per eV and atom and averaged over about 0.1 eV, is highest (1.66) at the upper end of that range. Within 1.5 eV of the Fermi level it is lowest (0.67) at −0.20 eV."]}, "run_times": {"this_property": ["Our DFT code, r²SCAN single point with density of states (10 atoms, 432 k-points, 2,420-point k-mesh for the density of states, spin-polarised): 45 s on 16 vCPUs (AMD EPYC)."]}}